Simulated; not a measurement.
{"material": "amorphous SiO₂/largely crystalline HfO₂ with an oxide layer of Nb", "family": "dipole layers between amorphous silica and largely crystalline hafnia", "design": {"dopant": "Nb", "codopant": null, "share": 50}, "added_cations_1e14_per_cm2": {"Nb": 7.26}, "method": "Learned potentials made this structure. NEP89 quenched the two films, and PET-MAD relaxed them, and then, with every mass set to 25 u, melted the middle of the stack at 5000 K, held it at 3200 K for 4.5 ps, cooled it to 1400 K in 9 ps and then to 100 K, and relaxed it. r²SCAN at 500 eV (PAW, Γ point, dipole correction) then relaxed it for up to 12 steps, towards 0.12 eV/Å. Atoms tagged 0 stayed where the potentials put them, and those tagged 2 moved as one body. The undoped stacks' and crystalline oxides' values were calculated beforehand in the DFT code, with the same PAW files. A threshold shift is the vacuum step of a blank, which is the same stack with a layer of HfO₂, less this stack's.", "check_against_measurements": "This method missed its check: for six elements, differences between mean shifts were 0.32 V off, where 0.25 was allowed and predicting no change gives 0.44. That supports a large change's direction, and not its size. The other quantities are unchecked. No measured shift was compared for Nb.", "limits": "There is no silicon channel, gate metal or fixed charge, and the layer was put at the interface by hand. The potentials have no explicit long-range electrostatics. PET-MAD's energies favour large dipoles more than r²SCAN's do, so it probably exaggerates differences between layers. The slab's free faces can set its gap. The melt's height is fixed by an assumed volume for each oxide, which the added thickness mostly repeats.", "note": "This is one small glass. Its step scatters from glass to glass by 0.6 to 1.2 V, depending on the layer, so only the mean of many is a prediction. A state's shares are as the DFT code divides it among the atoms, and another division would give other shares.", "zero_of_the_shifts": "The blank only adds HfO₂ to HfO₂, which should shift nothing, yet its vacuum step lies 0.26 ± 0.05 V from that of the stack with no layer, for an unknown cause. So the zero of these shifts is unsure by about that much, and those from the blank were mostly more negative than the measured ones. This layer's mean shift is negative from the blank and positive from the stack with no layer, so the calculation doesn't show which way it moves a threshold.", "threshold_shift_of_all_cells_V": {"mean": -0.194, "standard_error": 0.054, "cells": 128, "mean_from_the_stack_with_no_layer": 0.071}, "r2SCAN": {"vacuum_step_hafnia_less_silica_eV": -1.973, "slab_gap_eV": 2.779, "highest_filled_state_shares": {"O": 0.95, "Si": 0.0, "Hf": 0.03, "Nb": 0.02}, "lowest_empty_state_shares": {"O": 0.32, "Si": 0.0, "Hf": 0.04, "Nb": 0.64}, "threshold_shift_V": 0.385, "largest_force_left_eV_per_angstrom": 0.107, "dopants": {"Nb": {"effective_coordination_number": 4.59, "oxygen_bond_angstrom": 1.928, "share_of_its_oxygens_on_Si": 0.26, "share_of_its_oxygens_on_Hf": 0.63}}, "Si_O_Si_bridges": 43, "oxygens_on_one_Si": 10, "O_O_bonds": 0}, "structure_from_the_learned_potentials": {"cell_angstrom": [10.5, 10.5, 30.0], "elements": "O Si O O Si O O O O O O O Si Si O O Si Si O O Si O O O O O O Si Si O Si Si O Si Si Si O Si O O O Si Si O O O O O Si Si O O Si Si O O O O O O Si O O O O Si O O O O Si O O O O Hf O O Hf O O O O O O O Hf O O O O O O Hf O O O O Hf O O O Hf Hf O O Hf Hf O O O O O O O O Hf O Hf O Hf Hf O Hf O Hf O Hf O Hf Hf O Hf O O Hf O Hf Hf O O Hf O Hf O O O Nb Nb O Nb O O O Nb O O Nb O O O O O Nb O O O O Nb O O Nb", "tags": "1110101000100111000001001001111110110001010111110001001000010100101100101222221122111122212121221122121111222111111212221222212121112121222112111111111111111111111111111111", "positions_angstrom": [[2.006, 3.369, 10.327], [1.103, 9.239, 11.568], [4.49, 3.135, 14.653], [10.174, 3.996, 5.334], [4.929, 2.634, 11.205], [6.128, 1.006, 5.812], [5.675, 1.623, 10.227], [4.032, 7.667, 8.435], [0.287, 7.834, 7.65], [8.171, 8.088, 7.999], [3.78, 1.642, 11.761], [9.475, 1.37, 5.725], [5.433, 10.312, 6.706], [3.156, 4.313, 9.607], [9.613, 8.114, 9.972], [7.944, 9.344, 11.473], [9.619, 8.668, 8.4], [2.504, 10.096, 6.968], [2.319, 4.42, 5.712], [2.261, 8.677, 6.166], [0.765, 8.012, 6.105], [7.123, 7.13, 10.115], [1.303, 0.606, 6.595], [10.314, 9.224, 5.494], [5.06, 5.683, 14.016], [5.412, 8.695, 6.388], [7.575, 3.194, 5.636], [0.979, 6.614, 13.203], [3.782, 0.018, 11.98], [2.301, 5.67, 9.903], [8.723, 5.921, 13.583], [8.763, 0.227, 11.1], [10.21, 4.417, 9.971], [4.936, 7.294, 7.131], [2.265, 8.871, 17.291], [1.134, 4.739, 10.665], [6.409, 2.52, 7.938], [6.594, 1.3, 8.999], [6.242, 6.45, 7.578], [4.504, 3.975, 10.406], [8.523, 5.543, 8.558], [8.314, 7.836, 10.997], [10.264, 0.127, 6.379], [8.055, 0.875, 9.729], [10.238, 6.139, 14.139], [2.249, 10.126, 12.321], [3.107, 8.006, 16.216], [8.565, 6.808, 12.218], [9.132, 2.937, 6.042], [0.816, 5.0, 5.966], [6.099, 10.469, 8.189], [1.928, 8.367, 10.423], [6.217, 2.586, 6.313], [9.75, 4.507, 8.432], [0.619, 8.098, 12.626], [9.269, 3.171, 7.646], [0.504, 5.069, 7.564], [4.152, 6.164, 6.254], [0.719, 6.55, 5.402], [4.19, 9.559, 10.658], [3.755, 4.588, 6.485], [0.964, 5.498, 12.044], [2.544, 9.824, 8.56], [3.454, 4.271, 8.049], [10.383, 10.28, 11.104], [7.463, 6.754, 8.571], [3.23, 3.101, 18.511], [4.396, 0.918, 16.089], [3.888, 0.28, 6.565], [4.923, 3.544, 5.986], [3.257, 8.751, 9.538], [9.679, 10.195, 7.842], [9.277, 2.653, 15.637], [2.651, 2.447, 22.646], [10.425, 2.439, 22.841], [4.055, 7.688, 23.136], [2.683, 0.69, 24.597], [7.935, 0.69, 24.598], [7.621, 2.805, 16.857], [3.362, 0.615, 20.901], [10.419, 5.935, 22.845], [7.929, 4.189, 24.612], [0.813, 2.128, 20.185], [6.471, 6.137, 18.833], [6.957, 4.339, 15.623], [1.226, 7.563, 20.541], [9.302, 4.186, 23.137], [2.679, 4.187, 24.607], [0.244, 0.684, 24.656], [1.245, 4.797, 19.615], [2.642, 5.933, 22.649], [5.96, 3.216, 12.293], [7.892, 5.933, 22.651], [7.86, 5.928, 20.524], [7.902, 2.449, 22.651], [10.426, 9.433, 22.837], [6.915, 0.953, 17.138], [9.523, 0.215, 17.196], [1.393, 2.438, 24.229], [7.932, 7.686, 24.602], [3.859, 7.767, 20.916], [5.49, 7.693, 24.666], [2.76, 2.454, 20.362], [9.981, 0.91, 19.222], [0.766, 9.88, 19.706], [9.15, 4.317, 20.908], [4.055, 4.19, 23.136], [6.644, 2.441, 24.233], [5.172, 9.438, 22.844], [0.048, 2.441, 17.863], [6.574, 4.345, 20.619], [5.543, 6.715, 16.47], [6.409, 7.629, 20.807], [5.162, 2.42, 20.007], [6.257, 9.01, 18.622], [0.24, 7.687, 24.661], [2.516, 5.939, 20.498], [5.495, 0.69, 24.659], [9.307, 7.684, 23.133], [5.488, 4.189, 24.665], [7.524, 9.437, 20.641], [4.061, 0.691, 23.132], [2.68, 7.686, 24.604], [6.639, 5.938, 24.236], [5.176, 2.442, 22.843], [7.036, 2.235, 20.691], [5.168, 5.941, 22.85], [2.504, 9.369, 20.513], [2.65, 9.437, 22.648], [9.982, 4.035, 19.039], [7.739, 9.673, 17.154], [3.642, 4.26, 21.0], [1.392, 9.434, 24.228], [8.914, 0.646, 20.986], [7.902, 9.437, 22.649], [3.682, 2.813, 16.54], [0.238, 4.185, 24.663], [9.312, 0.686, 23.131], [6.642, 9.438, 24.231], [6.742, 9.516, 15.381], [3.288, 8.91, 18.644], [1.388, 5.933, 24.233], [9.01, 7.758, 21.04], [5.08, 4.219, 19.17], [3.312, 4.943, 16.241], [7.796, 6.544, 14.767], [9.533, 6.218, 19.176], [7.329, 6.144, 16.576], [5.221, 7.593, 19.299], [0.236, 3.081, 12.93], [0.4, 1.265, 16.11], [6.318, 0.397, 20.904], [8.414, 4.626, 17.657], [1.674, 10.286, 16.787], [10.269, 7.939, 19.294], [2.382, 6.577, 14.024], [4.809, 10.356, 13.272], [9.304, 2.473, 13.611], [8.268, 4.34, 13.384], [1.875, 2.378, 15.876], [0.94, 7.972, 17.812], [8.289, 2.373, 19.063], [3.932, 6.052, 19.032], [5.939, 3.998, 14.014], [8.542, 1.31, 12.278], [5.625, 3.43, 17.456], [10.375, 0.835, 14.425], [6.854, 1.964, 14.635], [5.714, 0.484, 14.886], [8.845, 9.36, 19.068], [8.276, 7.63, 17.124], [3.784, 6.399, 15.342]]}, "structure_after_r2SCAN": {"cell_angstrom": [10.5, 10.5, 30.0], "elements": "O Si O O Si O O O O O O O Si Si O O Si Si O O Si O O O O O O Si Si O Si Si O Si Si Si O Si O O O Si Si O O O O O Si Si O O Si Si O O O O O O Si O O O O Si O O O O Si O O O O Hf O O Hf O O O O O O O Hf O O O O O O Hf O O O O Hf O O O Hf Hf O O Hf Hf O O O O O O O O Hf O Hf O Hf Hf O Hf O Hf O Hf O Hf Hf O Hf O O Hf O Hf Hf O O Hf O Hf O O O Nb Nb O Nb O O O Nb O O Nb O O O O O Nb O O O O Nb O O Nb", "tags": "1110101000100111000001001001111110110001010111110001001000010100101100101222221122111122212121221122121111222111111212221222212121112121222112111111111111111111111111111111", "positions_angstrom": [[1.992, 3.402, 10.337], [1.011, 9.256, 11.484], [4.073, 3.152, 14.548], [10.174, 3.996, 5.334], [4.875, 2.602, 11.162], [6.128, 1.006, 5.812], [5.706, 1.598, 10.258], [4.032, 7.667, 8.435], [0.287, 7.834, 7.65], [8.171, 8.088, 7.999], [3.683, 1.628, 11.637], [9.475, 1.37, 5.725], [5.433, 10.312, 6.706], [3.145, 4.327, 9.598], [9.578, 8.131, 9.99], [7.901, 9.429, 11.429], [9.619, 8.668, 8.4], [2.504, 10.096, 6.968], [2.319, 4.42, 5.712], [2.261, 8.677, 6.166], [0.765, 8.012, 6.105], [7.094, 7.156, 10.102], [1.303, 0.606, 6.595], [10.314, 9.224, 5.494], [4.789, 5.68, 13.971], [5.412, 8.695, 6.388], [7.575, 3.194, 5.636], [0.804, 6.674, 13.131], [3.673, 0.018, 11.925], [2.304, 5.695, 9.91], [8.55, 6.0, 13.617], [8.735, 0.298, 11.036], [10.202, 4.406, 9.966], [4.936, 7.294, 7.131], [1.762, 8.818, 17.236], [1.118, 4.772, 10.644], [6.409, 2.52, 7.938], [6.594, 1.3, 8.999], [6.242, 6.45, 7.578], [4.501, 3.96, 10.37], [8.523, 5.543, 8.558], [8.246, 7.902, 10.996], [10.264, 0.127, 6.379], [8.072, 0.915, 9.65], [10.088, 6.207, 14.102], [2.143, 10.132, 12.262], [2.704, 7.965, 16.238], [8.379, 6.926, 12.286], [9.132, 2.937, 6.042], [0.816, 5.0, 5.966], [6.099, 10.469, 8.189], [1.864, 8.359, 10.382], [6.217, 2.586, 6.313], [9.75, 4.507, 8.432], [0.452, 8.147, 12.541], [9.269, 3.171, 7.646], [0.504, 5.069, 7.564], [4.152, 6.164, 6.254], [0.719, 6.55, 5.402], [4.138, 9.525, 10.661], [3.755, 4.588, 6.485], [0.846, 5.529, 12.007], [2.544, 9.824, 8.56], [3.454, 4.271, 8.049], [10.337, 10.342, 11.02], [7.463, 6.754, 8.571], [2.689, 3.093, 18.392], [3.898, 0.913, 16.006], [3.888, 0.28, 6.565], [4.923, 3.544, 5.986], [3.223, 8.725, 9.524], [9.679, 10.195, 7.842], [8.858, 2.636, 15.571], [1.939, 2.412, 22.573], [9.714, 2.404, 22.768], [3.344, 7.653, 23.064], [1.972, 0.655, 24.524], [7.223, 0.656, 24.525], [7.182, 2.736, 16.775], [2.643, 0.612, 20.811], [9.707, 5.9, 22.772], [7.217, 4.154, 24.539], [0.133, 2.153, 20.12], [5.947, 6.123, 18.764], [6.594, 4.378, 15.61], [0.593, 7.499, 20.356], [8.59, 4.151, 23.064], [1.967, 4.152, 24.534], [-0.467, 0.649, 24.583], [0.75, 4.669, 19.579], [1.931, 5.898, 22.576], [5.835, 3.185, 12.317], [7.181, 5.898, 22.578], [7.265, 5.866, 20.441], [7.19, 2.414, 22.578], [9.714, 9.398, 22.765], [6.372, 0.861, 16.98], [8.992, 0.135, 17.099], [0.681, 2.403, 24.156], [7.22, 7.651, 24.529], [3.201, 7.729, 20.871], [4.779, 7.658, 24.593], [2.128, 2.48, 20.245], [9.348, 0.852, 19.163], [0.132, 9.826, 19.601], [8.502, 4.218, 20.87], [3.343, 4.155, 23.063], [5.932, 2.406, 24.16], [4.46, 9.403, 22.772], [-0.55, 2.365, 17.802], [5.964, 4.29, 20.524], [5.25, 6.746, 16.39], [5.736, 7.589, 20.767], [4.532, 2.382, 19.931], [5.693, 8.948, 18.541], [-0.471, 7.652, 24.588], [1.933, 5.935, 20.431], [4.783, 0.655, 24.586], [8.595, 7.649, 23.061], [4.776, 4.154, 24.592], [6.873, 9.399, 20.564], [3.349, 0.656, 23.06], [1.968, 7.651, 24.531], [5.927, 5.904, 24.164], [4.464, 2.407, 22.771], [6.409, 2.181, 20.601], [4.457, 5.906, 22.777], [1.844, 9.331, 20.44], [1.938, 9.402, 22.575], [9.484, 3.933, 19.073], [7.238, 9.591, 17.091], [3.035, 4.232, 20.937], [0.68, 9.399, 24.156], [8.254, 0.627, 20.935], [7.19, 9.402, 22.576], [3.206, 2.812, 16.411], [-0.474, 4.15, 24.59], [8.6, 0.651, 23.058], [5.93, 9.403, 24.158], [6.302, 9.401, 15.337], [2.724, 8.869, 18.623], [0.676, 5.898, 24.16], [8.333, 7.724, 20.929], [4.506, 4.162, 19.057], [2.982, 4.971, 16.147], [7.672, 6.561, 14.885], [9.049, 6.101, 19.222], [7.009, 6.104, 16.602], [4.624, 7.564, 19.24], [0.105, 3.183, 13.09], [-0.064, 1.221, 16.086], [5.664, 0.354, 20.825], [7.935, 4.572, 17.668], [1.192, 10.24, 16.737], [9.61, 7.886, 19.081], [2.212, 6.675, 13.929], [4.623, 10.404, 13.266], [9.086, 2.597, 13.558], [8.086, 4.439, 13.397], [1.373, 2.395, 15.871], [0.397, 7.937, 17.694], [7.656, 2.254, 18.957], [3.38, 6.021, 18.966], [5.585, 3.973, 14.006], [8.483, 1.441, 12.151], [5.155, 3.37, 17.377], [10.004, 0.849, 14.373], [6.438, 2.015, 14.702], [5.347, 0.483, 14.965], [8.23, 9.405, 19.038], [8.001, 7.576, 17.328], [3.512, 6.438, 15.302]]}, "run_times": ["melt and quench of 2 cells with the learned potential PET-MAD, 64 runs (172 atoms): 2,460 to 5,323 s each on 4 vCPUs (AMD EPYC, Intel Xeon).", "r²SCAN relaxation, 128 runs (172 atoms): 103 to 619 s each on 16 vCPUs (AMD EPYC, Intel Xeon).", "HSE06 single point, 4 runs (172 atoms): 422 to 573 s each on 16 vCPUs (AMD EPYC)."]}